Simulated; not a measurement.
{"film": "amorphous In–Ga oxide (In:Ga = 2:1)", "defect": "one H in an oxygen vacancy", "method": "Plane-wave PAW DFT in VASP 6.6.1, with the potentials In_d, Ga_d_GW, Zn, O and H, at 450 eV, in a periodic amorphous cell of about 72 metal atoms, made self-consistent at the one k-point (¼, ¼, ¼). Each run begins with a rough one in PBEsol, which in a charged cell gives a BRMIX warning, as it starts from neutral atoms. Every run is a single point at a structure that r²SCAN relaxed in our DFT code, in a cell that a learned potential had quenched. A defect's structure is a minimum from a search about one site. It needn't be the lowest there, nor its charge the stable one. The cell has one defect for about 100 O, and a uniform background cancels any charge. Its O are matched to the perfect film's by the least movement, which also names any vacant site, and a distance from the defect is from the nearest of that site and its H. r²SCAN and LAK are meta-GGAs, and HSE06 is a screened hybrid. A shift is a core electron's binding energy, as XPS sees it, less its element's mean in the perfect cell. An initial-state shift has no hole, and is that of the depth of r²SCAN's 1s level, for the metals too. A shift with the hole comes from the cost in total energy of taking an electron from one atom's O 1s, In 3d, Ga 2p or Zn 2p shell and out of the cell, while the valence electrons relax, without spin, and the atoms and the other core electrons are held. That cost less the 1s level's depth is set against its mean over eight O, or two atoms of that metal, drawn at random from the perfect cell, and the difference is added to the initial-state shift. A defect's cell is aligned with the perfect one on the levels of the half of the atoms that lie furthest from the defect. The atoms described are any hydroxyl's O, the nearest metal to any H on metal and, where electrons are trapped, the nearby metal or pair of metals whose spheres gain most s electrons in r²SCAN. Beside an H, those must also match the metals that hold the electrons in our DFT code. If that leaves no O or no metal, the most changed one is added, which is that within 4 Å whose 1s level the defect moves most, up or down. In, Ga and Zn count as bonded to O within 2.65, 2.35 and 2.5 Å, and to H within 2.45, 2.2 and 2.25, and H to O within 1.3.", "film's_making": "The film is modelled by 8 cubic, periodic and stoichiometric cells of 180 atoms, with no surface and no hydrogen of their own. A learned potential cooled each from a melt, at 10 K/ps from 1,900 to 700 K, at no pressure. r²SCAN relaxed the cells to zero pressure, though a cube keeps a shear stress of about 1 GPa, and aged them: it put a vacancy (neutral, and +2) or a proton at each O, or a hydride beside each metal atom, relaxed, undid that and relaxed again, and kept any form that was over 0.04 eV lower with no O–O or metal–metal bond. A wider search can still find lower ones. A sputtered or ALD film isn't made so, and its structure may differ.", "known_errors": "An initial-state shift can have the wrong sign beside a defect: in our first 450 or so defects, r²SCAN's hole added 0.4 to 1.0 eV at a hydroxyl, and took 0.3 to 1.0 eV from a metal with trapped electrons, 0.2 ± 0.1 from a hydride's metal and 0.1 ± 0.2 from an O beside a vacancy. Beside a charged defect that was alone, with no free carriers, the shifts would be roughly 0.2 eV higher for each positive charge and lower for each negative one, which can be 100% of them, and that isn't added. The few drawn atoms leave the zero of the shifts with a hole unsure by about 0.04 eV, or 8% of a shift of 0.5 eV. In five defects' cells, a cutoff of 600 eV or four k-points moved r²SCAN's shifts by at most 0.01 eV, or 2% of their mean size. Between gases, such shifts were within about 5% of those of PySCF with all electrons, though each metal had only two or three gases. No larger cell was tried, and no second code has repeated a film.", "lab_check": "Against hydroxyls' measured O 1s shifts in eight crystalline hydroxides and oxyhydroxides, r²SCAN's were 14% (0.16 eV) off on average, mostly too small, which passes our bar of 25%. LAK's and HSE06's were 12% off. In amorphous InGaZnO₄, ZnGa₂O₄ and ZnAl₂O₄, seven separations of O 1s from a metal's line, less the same in that metal's own oxide, were 92% (0.23 eV) off in r²SCAN, which misses that bar, though the sources themselves scatter by 0.1 to 0.3 eV. The shifts of metal–metal bonds in GaSe and InSe had the right sign and were 33% too small, but are too few for a test. No shift at a vacancy or a hydride was checked.", "series": "XPS shifts: single H atoms in oxygen vacancies in amorphous In–Ga oxide (In:Ga = 2:1)", "cell": {"name": "cell 5, site 170", "atoms_with_no_defect": "In48 Ga24 O108", "side_Å": 13.2, "film's_density_g/cm³": 6.44}, "charge": "−1", "hydrogen_is": "H on metal", "metals_about_the_vacant_site_in_the_perfect_film": "InGa2", "atoms_within_4_Å_of_the_defect_or_described_below,_by_their_numbers_in_this_cell,_xyz_in_Å": "the vacant site: -0.15 -0.08 0.89; H 179: 0.00 0.00 0.00; Ga 70: -0.49 0.30 -1.46; In 9: 1.20 -0.91 1.36; Ga 68: -1.44 -0.71 2.14; O 91: 1.07 -0.22 -2.35; O 95: -2.75 0.38 1.10; O 163: -0.96 2.08 -1.33; O 109: -1.83 -2.24 0.98; O 119: -1.83 -0.87 -1.87; O 112: 2.13 2.10 -0.36; O 149: 3.04 -0.64 -0.11; O 81: -0.52 2.99 1.20; Ga 50: -1.87 -2.45 -0.81; In 21: -2.31 2.28 0.32; O 113: 2.70 0.15 2.46; O 103: 1.19 -3.05 0.54; O 129: -2.02 0.47 3.68; In 39: 2.87 0.85 -1.93; In 0: 0.56 3.52 -0.48; O 138: 0.75 0.03 4.52; O 139: -0.54 -3.27 -1.92; O 88: -2.23 -2.01 3.47; O 126: 1.96 -2.47 3.14; Ga 60: 2.06 1.23 3.84", "about_this_form": ["A wider search in r²SCAN has since found a lower form at this site and charge.", "In r²SCAN this form's highest filled level lies over the conduction edge or within 0.3 eV of it, so in a larger cell the band may take its electrons.", "Its H is bonded as at charge +1, and metals nearby trap the two further electrons. Except in Ga-rich films with no In, such forms nearly always lie over their site's form at +1 in HSE06, even with the Fermi level at the conduction edge."], "atoms": [{"line": "O 1s of atom 138", "is": "the most changed O within 4 Å", "neighbours_(and_how_many_O_each_metal_has)": "Ga at 1.81 Å (4 O), Ga at 1.91 Å (5 O), In at 2.18 Å (7 O)", "from_the_defect_Å": 3.74, "in_the_perfect_film": "Ga at 1.82 Å (4 O), Ga at 1.92 Å (5 O), In at 2.14 Å (6 O)", "moved_from_there_Å": 0.28, "initial-state_shift_in_r²SCAN_eV": -0.14, "of_which_the_change_from_the_perfect_film_eV": -0.4, "shift_with_the_hole_eV": {"r²SCAN": 0.04, "LAK": 0.02, "HSE06": 0.02}}, {"line": "Ga 2p of atom 70", "is": "the nearest metal to an H on metal", "neighbours": "O at 1.82, 1.85 and 1.86 Å; H at 1.57 Å; nearest metal Ga at 3.14 Å", "from_the_defect_Å": 1.57, "in_the_perfect_film": "O at 1.82, 1.85, 1.87 and 1.94 Å; nearest metal Ga at 3.16 Å", "moved_from_there_Å": 0.49, "initial-state_shift_in_r²SCAN_eV": -0.16, "of_which_the_change_from_the_perfect_film_eV": -0.05, "shift_with_the_hole_eV": {"r²SCAN": -0.47, "LAK": -0.5, "HSE06": -0.52}}, {"line": "In 3d of atom 9", "is": "a metal with a share of the trapped electrons", "neighbours": "O at 2.14, 2.29, 2.37 and 2.49 Å; H at 2.03 Å; nearest metal Ga at 2.77 Å", "from_the_defect_Å": 1.65, "in_the_perfect_film": "O at 2.06, 2.09, 2.13, 2.15 and 2.42 Å; nearest metal Ga at 3.07 Å", "moved_from_there_Å": 0.55, "s_electrons_gained_in_r²SCAN": 0.13, "initial-state_shift_in_r²SCAN_eV": 0.36, "of_which_the_change_from_the_perfect_film_eV": -0.02, "shift_with_the_hole_eV": {"r²SCAN": -0.3, "LAK": -0.3, "HSE06": -0.34}}, {"line": "Ga 2p of atom 68", "is": "a metal with a share of the trapped electrons", "neighbours": "O at 1.96, 2.00, 2.02 and 2.02 Å; nearest metal In at 2.77 Å", "from_the_defect_Å": 1.91, "in_the_perfect_film": "O at 1.88, 1.89, 1.92, 1.97 and 2.10 Å; nearest metal Ga at 3.16 Å", "moved_from_there_Å": 0.3, "s_electrons_gained_in_r²SCAN": 0.1, "initial-state_shift_in_r²SCAN_eV": -0.12, "of_which_the_change_from_the_perfect_film_eV": -0.17, "shift_with_the_hole_eV": {"r²SCAN": -0.81, "LAK": -0.85, "HSE06": -0.86}}], "other_atoms_within_4_Å": {"columns": "the atom (and its neighbours), its distance from the defect in Å, its initial-state shift in r²SCAN, and the change in that from the perfect film, in eV", "rows": ["O 91 (In2Ga) 2.59 0.03 -0.11", "O 95 (In2Ga, was In3Ga) 2.65 -0.15 -0.04", "O 163 (In3Ga, was In2Ga) 2.65 0.11 0.07", "O 109 (InGa2) 2.73 -0.54 0.12", "O 119 (InGa2) 2.76 -0.17 0.34", "O 112 (In3) 3.01 -0.17 -0.05", "O 149 (In4) 3.11 0.22 -0.18", "O 81 (In3) 3.11 -0.21 0.03", "Ga 50 (4 O, was 5 O) 3.18 -0.18 0.19", "In 21 (5 O) 3.25 -0.12 -0.05", "O 113 (In2Ga) 3.27 -0.27 -0.10", "O 103 (In2Ga) 3.27 -0.10 -0.28", "O 129 (In2Ga2) 3.41 -0.38 -0.26", "In 39 (6 O) 3.56 0.22 0.04", "In 0 (6 O) 3.60 -0.09 0.00", "O 139 (In3Ga) 3.83 0.29 0.18", "O 88 (In2Ga2) 3.83 0.06 -0.03", "O 126 (In2Ga2) 3.90 0.61 -0.26", "Ga 60 (5 O) 3.92 -0.06 -0.21"]}, "initial-state_shifts_in_r²SCAN_of_the_cell's_107_O": {"mean_change_from_the_perfect_film_of_the_15_within_4_Å_eV": -0.06, "greatest_eV": {"here": 0.9, "at_the_same_sites_in_the_perfect_film": 0.93}, "number_over_+0.8_eV": {"here": 3, "at_the_same_sites_in_the_perfect_film": 5}}, "rough_addition_to_the_shifts_beside_the_defect_if_it_were_alone,_with_no_background_or_free_carriers,_as_a_point_charge_in_the_film's_calculated_static_permittivity_eV": -0.17, "mean_seconds_for_one_hole_on_16_vCPUs,_with_the_last_two_starting_from_r²SCAN's_orbitals": {"the start in PBEsol": 277, "r²SCAN": 428, "LAK": 602, "HSE06": 2506}, "run_times": ["r²SCAN ground state, with core levels and field gradients, in VASP, 2 runs (180 atoms): 672 to 693 s each on 16 vCPUs (AMD EPYC).", "single points with a core hole in r²SCAN, then LAK, then HSE06, in VASP, 4 runs (180 atoms): 2,569 to 5,006 s each on 16 vCPUs (AMD EPYC).", "LAK ground state, with core levels and field gradients, in VASP (180 atoms): 1,011 s on 16 vCPUs (AMD EPYC).", "HSE06 ground state, with core levels and field gradients, in VASP (180 atoms): 3,469 s on 16 vCPUs (Intel Xeon)."]}